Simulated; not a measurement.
{"formula": "Sr2BiInTe5", "space_group": "Cmc2_1", "property": "band gap", "method": {"name": "HSE06, without phonons or spin–orbit coupling, but for the values that name the coupling", "program": "dft", "known_error": "In our tests on 56 compounds of Tl, Pb or Bi, HSE06 without spin–orbit coupling missed the measured gap by 0.5 eV on average, and was usually too wide."}, "notes": ["HSE06's band edges were sought on its k-mesh, at points where the ground state's bands lie at or near their edges, and where its own levels pointed to a narrower gap. So a place that symmetry doesn't fix is usually taken from those bands, and is only rough.", "The change that spin–orbit coupling makes to the gap is from HSE06 made self-consistent with it.", "In our tests on 16 gaps under 4 eV, HSE06 with the coupling was 0.2 eV narrower than measured on average, and it can be 1 eV narrower in an ionic crystal.", "Coordinates of k are in the reciprocal axes of the conventional cell."], "values": {"band_gap_eV": 1.38, "gap_type": "indirect", "valence_top_at": "near k = (0.22, 1, 0)", "conduction_bottom_at": "Γ", "least_direct_gap_eV": 1.47, "least_direct_gap_at": "Γ", "band_gap_with_spin_orbit_eV": 1.11, "gap_type_with_spin_orbit": "indirect, but nearly direct", "least_direct_gap_with_spin_orbit_eV": 1.14}, "structure": {"cell": {"a": 4.483, "b": 19.969, "c": 13.857}, "sites": [["Sr", "4a", 0, 0.1118, 0], ["Sr", "4a", 0, 0.1276, 0.3664], ["Bi", "4a", 0, 0.2144, 0.6586], ["In", "4a", 0, 0.439, 0.2404], ["Te", "4a", 0, 0.0469, 0.6203], ["Te", "4a", 0, 0.2812, 0.0058], ["Te", "4a", 0, 0.3081, 0.3231], ["Te", "4a", 0, 0.3619, 0.6806], ["Te", "4a", 0, 0.495, 0.9138]], "relaxed_in": "r²SCAN+rVV10", "starting_structure": "a calculated one from the Alexandria database"}, "ground_state": {"method": "r²SCAN+rVV10", "program": "dft", "energy_above_hull_meV_per_atom": 13, "band_gap_eV": 1.12, "band_gap_with_spin_orbit_eV": 0.91, "magnetic_order": "none"}, "run_times": {"this_property": ["HSE06 single point with band energies (18 atoms, 24 k-points, bands at 5 k-points): 57 s on 32 vCPUs (AMD EPYC).", "HSE06 single point with band energies (18 atoms, 10 k-points, bands at 2 k-points): 35 s on 16 vCPUs (AMD EPYC).", "HSE06+SOC single point with band energies (18 atoms, 10 k-points, bands at 2 k-points): 2.8 min on 32 vCPUs (AMD EPYC).", "Together these used 2.2 vCPU-hours."]}}